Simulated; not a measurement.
{"formula": "Y2Ni2Si2C", "space_group": "C2/m", "property": "electric field gradients and quadrupole couplings", "method": {"name": "r²SCAN", "program": "our DFT code", "known_error": "In our tests on 74 crystals, 83 quadrupole couplings of various elements lay typically 10% from the measured ones, and within 25% four times in five, though small ones can be far off."}, "notes": ["The gradients are for atoms at rest. Vzz is the tensor's principal value of largest size. A coupling is the size of eQVzz/h, for the isotope's tabulated quadrupole moment Q (Stone, IAEA, INDC(NDS)-0833, 2021).", "The gradient at Ni is less sure than the known error says. In our repeats of gradients over 0.3 × 10²¹ V/m² that passed our other checks, our DFT code's and VASP's sizes differed by over a quarter at 17 of 48 sites of Ni and 12 of 44 of Ir, against 4% of all others."], "caution": "Some of these results are doubtful; see the notes after them.", "structure": {"cell": {"a": 10.451, "b": 3.898, "c": 6.781, "beta": 128.44}, "sites": [["Y", "4i", 0.4369, 0, 0.1693], ["Ni", "4i", 0.2026, 0, 0.3018], ["Si", "4i", 0.1534, 0, 0.6004], ["C", "2a", 0, 0, 0]], "relaxed_in": "r²SCAN", "starting_structure": "a calculated one from the Alexandria database"}, "values": {"sites": {"Y": {"Vzz_1e21_V_per_m2": 3.82, "asymmetry": 0.41}, "Ni": {"Vzz_1e21_V_per_m2": -2.51, "asymmetry": 0.64, "Vzz_axis": "along b", "isotope": "61Ni", "quadrupole_coupling_size_MHz": 9.82, "highest_NQR_line_MHz": 5.23}, "Si": {"Vzz_1e21_V_per_m2": 2.99, "asymmetry": 0.46}, "C": {"Vzz_1e21_V_per_m2": 2.25, "asymmetry": 0.25}}}, "ground_state": {"method": "r²SCAN", "program": "our DFT code", "energy_above_hull_meV_per_atom": 92, "magnetic_order": "none"}, "notes_on_the_results": {"notes": ["By Löwdin's projections, Ni's d orbitals hold 8.76 electrons, and dxy + dx²−y² − (dxz + dyz)/2 − dz² is −0.16, with z along the axis of Vzz. These counts move charge from anions to cations, so they compare only between sites with like neighbours, and to about 0.03 electron. A positive imbalance makes Vzz more positive, but uneven p orbitals, which aren't counted, often outweigh it.", "At Y, Si and C, a coarser mesh of k-points may change the gradient by up to a quarter, or by 0.04 × 10²¹ V/m² where it is small."]}, "run_times": {"this_property": ["Our DFT code, r²SCAN single point with electric field gradients, 2 runs (7 atoms): 22 s (1,792 k-points) and 55 s (3,600 k-points) on 16 vCPUs (Intel Xeon).", "Our DFT code, r²SCAN single point (7 atoms, 882 k-points): 13 s on 16 vCPUs (Intel Xeon).", "Together these used 24 vCPU-minutes."]}}